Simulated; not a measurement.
{"formula": "NiScGaO4", "space_group": "Imma", "property": "band gap", "method": {"name": "HSE06, without phonons or spin–orbit coupling", "program": "dft", "known_error": "In our tests on 44 magnetic insulators of 3d metals, HSE06 missed the measured gap, mostly an edge of absorption, by 0.7 eV on average, and was usually too wide."}, "notes": ["Whether the gap is direct is judged in the zone of the magnetic cell, which is twice as large as the crystal's primitive cell and folds its bands.", "Excitations within a partly filled d shell can absorb light far below this gap.", "The remaining notes are on the crystal's structure and ground state.", "r²SCAN+U can choose the wrong magnetic order, or give one to a crystal that really has none."], "values": {"band_gap_eV": 4.06, "gap_type": "direct", "least_direct_gap_eV": 4.06, "sizes_of_the_largest_moments_within_atomic_spheres_μB": {"Ni": 1.71}}, "structure": {"cell": {"a": 5.93, "b": 6.087, "c": 8.394}, "sites": [["Ni", "4c", 0.25, 0.25, 0.25], ["Sc", "4a", 0, 0, 0], ["Ga", "4e", 0, 0.25, 0.6269], ["O", "8h", 0, 0.0063, 0.2493], ["O", "8i", 0.2421, 0.25, 0.0017]], "relaxed_in": "r²SCAN+U (U = 2.4 eV on Ni)", "starting_structure": "a calculated one from the Alexandria database"}, "ground_state": {"method": "r²SCAN+U", "program": "dft", "energy_above_hull_meV_per_atom": 29, "band_gap_eV": 2.95, "magnetic_order": "antiferromagnetic"}, "run_times": {"this_property": ["HSE06 single point with band energies (28 atoms, 24 k-points, bands at 3 k-points, spin-polarised): 84 s on 16 vCPUs (AMD EPYC)."]}}